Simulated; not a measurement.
{"formula": "C13H10N2O4", "space_group": "P-1", "property": "spin–orbit splittings at the band edges", "method": {"name": "r²SCAN with spin–orbit coupling", "program": "dft", "known_error": "In our tests on 11 semiconductors with no atom heavier than tellurium, r²SCAN's split-off energies were typically 5% under the measured ones (in Carrier and Wei, arXiv:cond-mat/0403409), while its gaps are usually too narrow, and its spin splittings have had only one test against measurement (Sakano et al., arXiv:1205.3005)."}, "notes": ["The bands, and so the gap, were made self-consistent with spin–orbit coupling, with no atom moved.", "The crystal has an inversion, which with time reversal keeps every level twofold, so no band's spins are split.", "Coordinates of k are in the reciprocal axes of the conventional cell.", "The remaining notes are on the crystal's structure and ground state.", "In a crystal of molecules, the gap in r²SCAN+rVV10 was typically 35 to 45% narrower than by G₀W₀ in our tests."], "structure": {"cell": {"a": 7.515, "b": 8.141, "c": 9.144, "alpha": 102.4, "beta": 92.67, "gamma": 96.05}, "sites": [["C", "2i", 0.0079, 0.3807, 0.1311], ["C", "2i", 0.0741, 0.7452, 0.9878], ["C", "2i", 0.0955, 0.5151, 0.7783], ["C", "2i", 0.2425, 0.0076, 0.5539], ["C", "2i", 0.2468, 0.8496, 0.5858], ["C", "2i", 0.2614, 0.7736, 0.0194], ["C", "2i", 0.2831, 0.0324, 0.4125], ["C", "2i", 0.2803, 0.5359, 0.8094], ["C", "2i", 0.2888, 0.7164, 0.4747], ["C", "2i", 0.3237, 0.9008, 0.2973], ["C", "2i", 0.3246, 0.7427, 0.3335], ["C", "2i", 0.361, 0.9144, 0.1391], ["C", "2i", 0.3607, 0.6625, 0.9279], ["H", "2i", 0.0331, 0.4192, 0.6838], ["H", "2i", 0.152, 0.3921, 0.152], ["H", "2i", 0.2102, 0.1133, 0.6381], ["H", "2i", 0.2166, 0.8313, 0.6961], ["H", "2i", 0.2906, 0.5909, 0.4967], ["H", "2i", 0.3316, 0.0357, 0.1191], ["H", "2i", 0.3523, 0.6369, 0.2464], ["H", "2i", 0.3626, 0.4544, 0.7392], ["H", "2i", 0.5048, 0.9097, 0.1274], ["H", "2i", 0.5052, 0.6791, 0.9493], ["O", "2i", 0.0172, 0.982, 0.1621], ["O", "2i", 0.1808, 0.2942, 0.4697], ["O", "2i", 0.2075, 0.2017, 0.9366], ["O", "2i", 0.3689, 0.2537, 0.2976], ["N", "2i", 0.046, 0.1516, 0.9233], ["N", "2i", 0.2767, 0.2042, 0.3908]], "relaxed_in": "r²SCAN+rVV10", "starting_structure": "a measured one from the Crystallography Open Database"}, "values": {"r²SCAN_gap_without_the_coupling_eV": 2.43, "r²SCAN_gap_with_the_coupling_eV": 2.43, "valence_top_at": "near k = (0.33, −0.21, 0.37)", "conduction_bottom_at": "zone-boundary point k = (0, 0, 0.5)", "valence_spin_splitting_meV": 0, "valence_spin_splitting_coefficient_α_eV_Å": 0, "conduction_spin_splitting_meV": 0, "conduction_spin_splitting_coefficient_α_eV_Å": 0}, "ground_state": {"method": "r²SCAN+rVV10", "program": "dft", "energy_above_hull_meV_per_atom": 443, "magnetic_order": "none"}, "notes_on_the_results": {"notes": ["Without the coupling, neither edge is a threefold level that lies clear of the other bands, so no split-off energy is given.", "The remaining notes are on the crystal's structure and ground state.", "Its volume ends 7% smaller than in the measured structure from which it began. The calculation leaves out thermal and zero-point expansion."]}, "run_times": {"this_property": ["r²SCAN single point, 2 runs (58 atoms): 7 s (18 k-points) and 18 s (75 k-points) on 16 vCPUs (AMD EPYC).", "r²SCAN single point with band energies, 3 runs (58 atoms, 18 k-points): from 9 s (bands at 15 k-points) to 31 s (bands at 108 k-points) on 16 vCPUs (AMD EPYC), summing to 52 s.", "r²SCAN+SOC single point with band energies (58 atoms, 18 k-points, with a search for the band edges over many further k-points): 25 s on 16 vCPUs (AMD EPYC).", "Together these used 27 vCPU-minutes."]}}